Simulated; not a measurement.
{"title": "HF breaking the last Ge–Si back bond of (*Si)GeH₂(OH), with H₂O as the proton's relay, on Si(111), with one H on each top Si atom", "sort": "cleavage of the last back bond", "process": "chemical etching, by neutral molecules or atoms in a vacuum, with no ions, light or solvent", "equation": "(*Si)GeH₂(OH) + HF(g) + H₂O(g) → *SiH + GeH₂F(OH)(g) + H₂O(g)", "notation": "A star marks an atom that is bound to the rest of the solid, a dot a dangling bond, and (g) one molecule or atom in the gas.", "surface": "Si(111), with one H on each top Si atom. In place of one H, a further Ge atom with H, H and OH was bound to the surface.", "molecules": ["HF, hydrogen fluoride", "H₂O, water"], "series": [{"series": "A molecule breaks one of a surface atom's bonds (the etchant: HF; the surface: Si(111), with one H on each top Si atom; the site: 1; the bond: to *Si (a back bond); the atom's end groups: H₂(OH); the atom's bonds to the solid: 1; the added atom: Ge)", "what_changes": "the proton's relay", "here": "H₂O"}, {"series": "A molecule breaks one of a surface atom's bonds (the etchant: HF; the proton's relay: H₂O; the surface: Si(111), with one H on each top Si atom; the site: 1; the bond: to *Si (a back bond); the atom's bonds to the solid: 1; the added atom: Ge)", "what_changes": "the atom's end groups", "here": "H₂(OH)"}], "method": {"slab": "The slab was cut from the bulk crystal, with 3 bilayers and an H-capped back. The lowest bilayer and its H are held. For this record DFT relaxed all but the 27 held atoms of the slab's 76 (GeSi₅₄H₂₀O), in a periodic cell of 11.53 by 11.53 Å at 120° (1.15 nm²) that is 27.5 Å high. The cell's sides and the held atoms' places were set beforehand, with our DFT code, another plane-wave PAW code.", "dft": "Plane-wave PAW DFT in VASP 6.6.1, with a cutoff of 500 eV, a 2×2 mesh of k-points shifted from Γ by 0.5 and 0.5 of a step, Gaussian smearing of 0.01 eV and a dipole correction. Each gas is one molecule in a box, at the same cutoff. The PAW datasets are VASP's F_GW_new, Ge_d, H_GW, O_GW_new and Si, whose projectors are applied in real space on slabs. Structures were converged on r²SCAN+rVV10's own forces, to 0.03 eV/Å unless a doubt says otherwise, by our optimiser, in which a learned potential only chooses the next point. Each energy is then a single point from a fresh start, with its total moment held at a whole number. Where a closed shell on a slab had orbitals that polarise easily, or a narrow gap, a start with opposed moments was tried too, and a triplet if that won, if the gap was narrow or, in r²SCAN+rVV10, if one atom had filled and empty levels close together. A molecule with a small gap was tried at other total moments. Other methods began from r²SCAN+rVV10's moments, and on a slab kept an open shell's total. The lowest state is given, and that search can miss a lower one. The values in HSE06-D3(BJ), rev-vdW-DF2 and RPBE are such single points on r²SCAN+rVV10's structures, and not those methods' own minima or saddles. RPBE has no dispersion term, so can put a state that dispersion binds, as it does a large adsorbed molecule, far too high. Short launches in RPBE start each run, seed its spins, and print the charges of r²SCAN+rVV10's orbitals, which they then hold still. Their energies and forces, of which VASP can warn, aren't used. HSE06's exact exchange is on VASP's coarser grid (PRECFOCK = Fast), which by an estimate puts about 1% of such cases off by 0.02 to 0.05 eV, or over 10% of a small value.", "search": "Paths were searched with the potential PET-MAD (PET-MAD-S 1.6, learned from r²SCAN without spin), with D3(BJ) added. From 1 choice of reacting atoms it relaxed 190 poses with the bonds half made, tried to climb from 23 of them to saddles, and drove the bonds from 16 other starts, and found 25 paths, repeats included. 8 of the lowest paths were then tried in DFT. The record gives one that runs downhill from the gas if there is one, and otherwise the lowest, preferring those without side reactions. Each saddle has a negative curvature in DFT, and was followed down on both sides. A lower path, or another reaction altogether, may exist. Any barrier between the gas and the path's start wasn't searched for in DFT. Beside those counts, a second search from 28 new starts, with another learned potential, offered DFT two further paths. The path that is given came from it. The lowest product was also sought by a second search, from new starts. Adsorbed forms were then sought again, by 234 relaxations on PET-MAD, this time also keeping those in which a proton passes to a base. DFT relaxed none of the new forms.", "clusters": "A value “on a cluster” is the slab's in HSE06-D3(BJ), plus the named method's less HSE06-D3(BJ)'s on H15FGeO2Si4, which is cut from each structure around the reacting atoms, with H on its 9 cut bonds. A gas is its own cluster. Those runs are PySCF's, all-electron and scalar-relativistic (X2C), with density fitting and no counterpoise correction. The functionals are in x2c-TZVPPall with added diffuse functions, and the VV10 and rVV10 terms are evaluated on densities that were converged without them. CCSD(T) is on restricted Hartree–Fock orbitals in x2c-TZVPPall, with a frozen core, and without the empty natural orbitals that MP2 and HSE06 hardly fill. MP2 adds those orbitals and the step to x2c-QZVPPall with diffuse functions, without extrapolating. Whatever the cluster leaves out, such as most of a molecule's binding by dispersion, stays the hybrid's. As a test of the cut, the change from r²SCAN+rVV10 to HSE06-D3(BJ) in the reaction energy differs by 0.06 eV between cluster and slab, or 25% of that value. In six steps of deposition, ωB97M-V's values on a cluster lay a mean 0.07 eV (6%) from its values on the whole slab in our DFT code, mostly binding more, and 0.19 eV (25%) for one adsorption.", "zero_point_terms": "They are harmonic, from the vibrations of 14 atoms at and around the reacting bonds, with all the others held. DFT's are from central differences of 0.03 Å, which soften the turning of an X–H, so that a free H₂'s or HF's reads up to about 200i cm⁻¹. "}, "known_errors": ["Where 17 saddles from the same search were set against experiments, mostly for small molecules on silicon and metals, r²SCAN+rVV10's energy from the gas was off by 0.38 eV on average (70% of their mean size), and too low in 16. Against seven measured activation energies of eliminations from silanes, halodisilanes and germanes in the gas, r²SCAN+rVV10 with zero-point terms was off by 0.18 eV on average (8%), and missed our mark on the changes between like reactions (0.28 eV off, or about 100% of their mean size). On those molecules ωB97M-V (7%) and CCSD(T) (5%) met our marks. The highest step of one atom's removal didn't predict the measured activation energies of eight whole etches of Si and SiO₂, and missed our mark. Three of those, all by halogens or their atoms, had a stage for which no path to a stable product was found, and the other five were off by 0.8 eV on average (about 80%). These checks, and any counts of repeated searches, are from calculations in our DFT code, another code. The quickest 26 of 28 steps that were searched afresh in both codes had the same sort of outcome, though in one a search found only a part of the path. Their r²SCAN+rVV10 barriers and other energies differed by a mean 0.018 eV (under 2%), and by at most 0.05 eV but for two reaction energies (0.13 and 0.28 eV), whose searches probably found different products. The other 2 weren't compared.", "In a random 44 steps with a whole barrier, a harder search from another seed moved that by a mean 0.04 eV (3%), and lowered no highest saddle by over 0.05 eV, but in two it found only a barrier 0.3 or 0.5 eV (5 or 48%) higher. Of eight with a partial or stray path, it lowered one by 1.05 eV (75% of those barriers' mean). Of 11 with no barrier, it gave a saddle in one. ", "Energies are electronic ones, extrapolated to no smearing, with no zero-point, thermal or entropy terms and no spin–orbit coupling. They hold for this slab and coverage, and the slab's size wasn't varied for this case.", "A lower adsorbed form may still lie nearby. "], "doubts": ["Some of these results are doubtful; see the notes after them."], "reacting_bonds": {"mechanism_searched": "The reacting Ge atom gains F, and the Si atom from which it parts gains H. The proton goes by way of H₂O, which takes it and gives up one of its own.", "site_and_mechanism": "by a relay", "bonds_to_form": ["Ge72–F77", "O79–H78", "Si46–H80"], "bonds_to_break": ["F77–H78", "O79–H80", "Ge72–Si46"]}, "outcome": "One saddle was found on the path.", "values": [{"quantity": "barrier, for a part of the step", "definition": "The energy of the saddle less that of the path's start.", "eV": {"r²SCAN+rVV10": 1.9, "CCSD(T) on a cluster": 2.06, "HSE06-D3(BJ)": 1.91, "rev-vdW-DF2": 1.83, "RPBE": 1.91, "ωB97M-V on a cluster": 1.91}, "agreement": "The slab's 3 methods with dispersion span 0.08 eV, or 4% of r²SCAN+rVV10's value.", "zero_point_term_to_add_eV": {"r²SCAN+rVV10": -0.03}}, {"quantity": "saddle's energy from the gas, for a part of the step", "definition": "The energy of the saddle less that of the reactants apart. It's negative where the saddle lies below the gas's level.", "eV": {"r²SCAN+rVV10": 0.88, "CCSD(T) on a cluster": 1.21, "HSE06-D3(BJ)": 0.98, "rev-vdW-DF2": 0.89, "RPBE": 1.4, "ωB97M-V on a cluster": 1.01}, "agreement": "The slab's 3 methods with dispersion agree on the sign, and span 0.10 eV, or 11% of r²SCAN+rVV10's value. RPBE, without dispersion, has the same sign as r²SCAN+rVV10.", "zero_point_term_to_add_eV": {"r²SCAN+rVV10": 0.16}}, {"quantity": "reverse barrier, for a part of the step", "definition": "The energy of the saddle less that of the path's end.", "eV": {"r²SCAN+rVV10": 1.61, "CCSD(T) on a cluster": 1.88, "HSE06-D3(BJ)": 1.54, "rev-vdW-DF2": 1.54, "RPBE": 1.79, "ωB97M-V on a cluster": 1.75}, "agreement": "The slab's 3 methods with dispersion span 0.07 eV, or 4% of r²SCAN+rVV10's value.", "zero_point_term_to_add_eV": {"r²SCAN+rVV10": 0.08}}, {"quantity": "adsorption energy", "definition": "The energy of the path's start less that of the reactants apart. It's negative where the gas binds, before it reacts. Only places near the reacting sites were searched.", "eV": {"r²SCAN+rVV10": -1.02, "CCSD(T) on a cluster": -0.84, "HSE06-D3(BJ)": -0.93, "rev-vdW-DF2": -0.94, "RPBE": -0.5, "ωB97M-V on a cluster": -0.9}, "agreement": "The slab's 3 methods with dispersion agree on the sign, and span 0.09 eV, or 9% of r²SCAN+rVV10's value. RPBE, without dispersion, has the same sign as r²SCAN+rVV10.", "zero_point_term_to_add_eV": {"r²SCAN+rVV10": 0.18}}, {"quantity": "reaction energy", "definition": "The energy of the products apart less that of the reactants apart. It's negative where the step releases energy. The surface after was relaxed from this path's end, and may not be in its lowest form.", "eV": {"r²SCAN+rVV10": -0.23, "CCSD(T) on a cluster": -0.15, "HSE06-D3(BJ)": -0.01, "rev-vdW-DF2": -0.17, "RPBE": -0.48, "ωB97M-V on a cluster": -0.21}, "agreement": "The slab's 3 methods with dispersion agree on the sign, and span 0.22 eV, or 96% of r²SCAN+rVV10's value. RPBE, without dispersion, has the same sign as r²SCAN+rVV10.", "zero_point_term_to_add_eV": {"r²SCAN+rVV10": 0.0}}, {"quantity": "reaction energy before anything leaves", "definition": "The energy of the path's end less that of the reactants apart.", "eV": {"r²SCAN+rVV10": -0.73, "CCSD(T) on a cluster": -0.66, "HSE06-D3(BJ)": -0.56, "rev-vdW-DF2": -0.65, "RPBE": -0.39, "ωB97M-V on a cluster": -0.74}, "agreement": "The slab's 3 methods with dispersion agree on the sign, and span 0.17 eV, or 23% of r²SCAN+rVV10's value. RPBE, without dispersion, has the same sign as r²SCAN+rVV10.", "zero_point_term_to_add_eV": {"r²SCAN+rVV10": 0.08}}, {"quantity": "desorption energy of what leaves", "definition": "The energy of the products apart less that of the path's end. It includes the surface's relaxation afterwards, and no barrier to it was searched for.", "eV": {"r²SCAN+rVV10": 0.49, "CCSD(T) on a cluster": 0.51, "HSE06-D3(BJ)": 0.56, "rev-vdW-DF2": 0.48, "RPBE": -0.09, "ωB97M-V on a cluster": 0.53}, "agreement": "The slab's 3 methods with dispersion agree on the sign, and span 0.08 eV, or 16% of r²SCAN+rVV10's value. RPBE, without dispersion, has the opposite sign to r²SCAN+rVV10.", "zero_point_term_to_add_eV": {"r²SCAN+rVV10": -0.07}}], "notes": ["The search met a form of the surface 0.02 eV below the one that it began from, and energies count from the lower. A state that doesn't share that form may be too high by about as much.", "Where two minima follow each other on the path, the saddle between them wasn't located. They can differ in conformation or in bonding.", "A separate search over sites and conformers found no product of this equation alone that lies more than 0.05 eV below this path's.", "No rate is given, since the barrier or the vibrations that were calculated don't support one."], "states": {"about": "All of these are r²SCAN+rVV10's, unless a key names another method. An atom's number is its place in the cell, and a bonded neighbour is any atom within about 1.3 times the sum of the covalent radii, which at a saddle can be a mere contact. Energies count from the surface before the step, with any arriving gas far away. An imaginary wavenumber is from DFT's curvature along a direction that the optimiser's model gave, so its size is roughly a lower limit. Stiff vibrations are the harmonic ones above 1300 cm⁻¹, of the atoms around the reacting bonds alone. A slab's gap and edges are those of the whole thin slab at its k-points, surface states and underside included, so they aren't the material's own. Those points omit Γ, so they can overstate even the slab's gap, and serve only to compare states. Where a molecule has no bound empty level, its LUMO is a state of its box. The dipole is the whole cell's, and is positive where its positive end is on top. Bader's charges are left out where their basins were doubtful, and on a slab with covalent bonds between like atoms, where their signs can mislead. Hirshfeld's are on another scale, and are usually several times smaller. ", "in_order": [{"state": "the surface before the step", "is": "a minimum", "lengths_Å": {"Ge72–Si46": 2.39}, "stiff_vibrations_per_cm": [2081, 2139, 3758], "bonded_neighbours_Å": {"Si46": "Si45 2.34, Si37 2.35, Si43 2.35, Ge72 2.39", "Ge72": "H74 1.53, H73 1.54, O75 1.79, Si46 2.39"}, "hirshfeld_charges_e": {"Si46": 0.0, "Ge72": 0.29}, "gap_eV": {"r²SCAN+rVV10": 1.43, "HSE06-D3(BJ)": 1.86}, "band_edges_from_the_vacuum_eV": {"r²SCAN+rVV10": {"highest_filled": -5.31, "lowest_empty": -3.88}, "HSE06-D3(BJ)": {"highest_filled": -5.56, "lowest_empty": -3.71}}, "dipole_e_Å": -0.16}, {"state": "the first arriving gas", "is": "a molecule of HF", "lengths_Å": {"F77–H78": 0.92}, "stiff_vibrations_per_cm": [4055], "bonded_neighbours_Å": {"F77": "H78 0.92", "H78": "F77 0.92"}, "hirshfeld_charges_e": {"F77": -0.22, "H78": 0.22}, "homo_lumo_gap_eV": {"r²SCAN+rVV10": 9.72, "HSE06-D3(BJ)": 10.73}}, {"state": "the second arriving gas", "is": "a molecule of H₂O", "lengths_Å": {"O79–H80": 0.96}, "stiff_vibrations_per_cm": [1629, 3778, 3882], "bonded_neighbours_Å": {"O79": "H80 0.96, H81 0.96", "H80": "O79 0.96"}, "hirshfeld_charges_e": {"O79": -0.31, "H80": 0.15}, "homo_lumo_gap_eV": {"r²SCAN+rVV10": 7.19, "HSE06-D3(BJ)": 7.95}}, {"state": "the path's start", "is": "a minimum", "energy_eV": -1.02, "lengths_Å": {"Ge72–F77": 4.34, "O79–H78": 1.57, "Si46–H80": 6.14, "F77–H78": 0.97, "O79–H80": 0.96, "Ge72–Si46": 2.39}, "stiff_vibrations_per_cm": [1632, 2098, 2124, 3091, 3417, 3658, 3817], "bonded_neighbours_Å": {"Si46": "Si37 2.35, Si43 2.35, Si45 2.35, Ge72 2.39", "Ge72": "H74 1.53, H73 1.53, O75 1.81, Si46 2.39", "F77": "H78 0.97", "H78": "F77 0.97", "O79": "H80 0.96, H81 0.98", "H80": "O79 0.96"}, "hirshfeld_charges_e": {"Si46": 0.0, "Ge72": 0.3, "F77": -0.23, "H78": 0.12, "O79": -0.22, "H80": 0.18}, "gap_eV": {"r²SCAN+rVV10": 1.43, "HSE06-D3(BJ)": 1.85}, "dipole_e_Å": -0.02}, {"state": "intermediate 1", "is": "a minimum", "energy_eV": 0.82, "lengths_Å": {"Ge72–F77": 1.84, "O79–H78": 1.05, "Si46–H80": 3.51, "F77–H78": 1.37, "O79–H80": 1.0, "Ge72–Si46": 3.2}}, {"state": "the saddle", "is": "a saddle", "energy_eV": 0.88, "lengths_Å": {"Ge72–F77": 1.83, "O79–H78": 1.05, "Si46–H80": 2.8, "F77–H78": 1.38, "O79–H80": 0.99, "Ge72–Si46": 3.37}, "angles_deg": {"H78–F77–Ge72": 123, "Si46–Ge72–F77": 81, "F77–H78–O79": 172, "H80–O79–H78": 105, "O79–H80–Si46": 118, "Ge72–Si46–H80": 72}, "imaginary_wavenumber_per_cm": 231, "stiff_vibrations_per_cm": [1626, 1677, 2179, 2260, 2359, 2966, 3356, 3808], "bonded_neighbours_Å": {"Si46": "Si37 2.36, Si43 2.36, Si45 2.37", "Ge72": "H73 1.50, H74 1.52, O75 1.77, F77 1.83", "F77": "Ge72 1.83", "H78": "O79 1.05", "O79": "H80 0.99, H81 1.01, H78 1.05", "H80": "O79 0.99"}, "hirshfeld_charges_e": {"Si46": -0.14, "Ge72": 0.46, "F77": -0.18, "H78": 0.14, "O79": -0.09, "H80": 0.16}, "gap_eV": {"r²SCAN+rVV10": 1.41, "HSE06-D3(BJ)": 1.83}, "dipole_e_Å": 0.44}, {"state": "the path's end", "is": "a minimum", "energy_eV": -0.73, "lengths_Å": {"Ge72–F77": 1.76, "O79–H78": 0.97, "Si46–H80": 1.49, "F77–H78": 1.87, "O79–H80": 2.7, "Ge72–Si46": 4.12}, "stiff_vibrations_per_cm": [1642, 2164, 2174, 2224, 3672, 3812, 3832], "bonded_neighbours_Å": {"Si46": "H80 1.49, Si43 2.34, Si45 2.34, Si37 2.35", "Ge72": "H73 1.51, H74 1.52, O75 1.76, F77 1.76", "F77": "Ge72 1.76", "H78": "O79 0.97", "O79": "H81 0.96, H78 0.97", "H80": "Si46 1.49"}, "hirshfeld_charges_e": {"Si46": 0.07, "Ge72": 0.49, "F77": -0.22, "H78": 0.11, "O79": -0.29, "H80": -0.07}, "gap_eV": {"r²SCAN+rVV10": 1.43, "HSE06-D3(BJ)": 1.85}, "dipole_e_Å": 0.03}, {"state": "the surface after the step", "is": "a minimum", "lengths_Å": {"Si46–H80": 1.5}, "stiff_vibrations_per_cm": [2145], "bonded_neighbours_Å": {"Si46": "H80 1.50, Si37 2.35, Si45 2.35, Si43 2.35", "H80": "Si46 1.50"}, "hirshfeld_charges_e": {"Si46": 0.06, "H80": -0.07}, "gap_eV": {"r²SCAN+rVV10": 1.43, "HSE06-D3(BJ)": 1.85}, "band_edges_from_the_vacuum_eV": {"r²SCAN+rVV10": {"highest_filled": -5.05, "lowest_empty": -3.62}, "HSE06-D3(BJ)": {"highest_filled": -5.27, "lowest_empty": -3.42}}, "dipole_e_Å": 0.0}, {"state": "the first leaving gas", "is": "a molecule of GeH₃OF", "lengths_Å": {"Ge72–F77": 1.74}, "stiff_vibrations_per_cm": [2155, 2209, 3815], "bonded_neighbours_Å": {"Ge72": "H73 1.52, H74 1.52, F77 1.74, O75 1.76", "F77": "Ge72 1.74"}, "hirshfeld_charges_e": {"Ge72": 0.51, "F77": -0.27}, "homo_lumo_gap_eV": {"r²SCAN+rVV10": 7.46, "HSE06-D3(BJ)": 8.2}}, {"state": "the second leaving gas", "is": "a molecule of H₂O", "lengths_Å": {"O79–H78": 0.96}, "stiff_vibrations_per_cm": [1637, 3783, 3886], "bonded_neighbours_Å": {"H78": "O79 0.96", "O79": "H81 0.96, H78 0.96"}, "hirshfeld_charges_e": {"H78": 0.15, "O79": -0.31}, "homo_lumo_gap_eV": {"r²SCAN+rVV10": 7.2, "HSE06-D3(BJ)": 7.96}}]}, "structures": {"about": "Positions in Å of the reacting groups and the atoms that hold them, with the vacuum along +z. The minima and saddles are r²SCAN+rVV10's. The slab is periodic in its plane, so two bonded atoms may be printed a cell apart.", "the path's start": "Si37 5.77 5.55 13.76; Si43 1.92 5.55 13.77; Si45 3.85 2.21 13.76; Si46 3.85 4.44 14.52; Ge72 3.89 4.40 16.90; H73 2.80 3.52 17.52; H74 5.26 3.99 17.45; O75 3.64 6.07 17.54; H76 2.74 6.21 17.87; F77 1.57 7.64 18.61; H78 2.33 8.20 18.40; O79 3.71 8.72 17.86; H80 4.31 9.04 18.55; H81 4.02 7.81 17.64", "the saddle": "Si37 5.70 5.49 13.76; Si43 2.01 5.48 13.78; Si45 3.84 2.31 13.81; Si46 3.87 4.45 14.81; Ge72 4.22 3.11 17.89; H73 3.33 2.23 17.05; H74 5.59 3.64 17.52; O75 4.25 2.33 19.48; H76 4.91 2.71 20.07; F77 3.26 4.61 18.35; H78 3.41 5.81 17.71; O79 3.66 6.75 17.29; H80 4.35 6.55 16.61; H81 2.88 7.11 16.76", "the path's end": "Si37 5.77 5.55 13.78; Si43 1.92 5.55 13.77; Si45 3.84 2.22 13.76; Si46 3.84 4.44 14.52; Ge72 4.70 2.81 18.21; H73 3.65 2.06 17.43; H74 5.92 3.40 17.50; O75 5.14 1.79 19.58; H76 5.89 2.12 20.07; F77 3.90 4.21 18.91; H78 3.83 5.88 18.07; O79 3.87 6.66 17.50; H80 3.82 4.41 16.01; H81 3.22 7.27 17.87"}, "notes_on_the_results": {"doubts": ["Ge72–Si46 and F77–H78 parted between the path's start and intermediate 1, where no saddle was located, so the saddles given are those of other parts of the step.", "Intermediate 1 lies 1.84 eV above the path's start. No path up to it was converged, so a higher saddle may lie there.", "Another proposed path, which might be lower, came to nothing in DFT. It reacted in another way first."]}, "run_times": ["relaxations with the learned potential PET-MAD and D3(BJ) (76 atoms): 68 s on 8 vCPUs (AMD EPYC).", "search for the step's paths with the learned potential PET-MAD and D3(BJ) (81 atoms): 3,565 s on 16 vCPUs (Intel Xeon).", "starts for a second search with the learned potential PET-MAD and D3(BJ) (81 atoms): 303 s on 8 vCPUs (AMD EPYC).", "searches for saddles and their ends with a learned potential, and not DFT (81 atoms): 207 s on one shared H100.", "single points on a second search's paths with the learned potential PET-MAD and D3(BJ) (81 atoms): 110 s on 4 vCPUs (AMD EPYC).", "search for the lowest product with the learned potential PET-MAD and D3(BJ), 2 runs (78 to 81 atoms): 104 to 143 s each on 16 vCPUs (AMD EPYC).", "first guesses at the step's saddles with the learned potential PET-MAD and D3(BJ) (78 atoms): 251 s on 16 vCPUs (AMD EPYC).", "relaxations with a learned potential, and not DFT (72 atoms): 14 s on one shared H100.", "checks of the proposed structures with the learned potential PET-MAD and D3(BJ) (78 atoms): 30 s on 8 vCPUs (Intel Xeon).", "search for adsorbed complexes with the learned potential PET-MAD and D3(BJ), 2 runs (81 atoms): 616 to 842 s each on 16 vCPUs (AMD EPYC, Intel Xeon).", "single points of a molecule or a capped cluster in HSE06-D3(BJ), ωB97M-V, r²SCAN+rVV10, in a triple-zeta basis, in PySCF, 9 runs (2 to 23 atoms): 10 to 257 s each on 8 vCPUs (AMD EPYC, Intel Xeon).", "CCSD(T) of a molecule or a capped cluster in a triple-zeta basis, with MP2 in a quadruple-zeta one, in PySCF, 4 runs (18 to 23 atoms): 269 to 1,605 s each on 16 vCPUs (AMD EPYC).", "CCSD(T) of a molecule or a capped cluster in a triple-zeta basis, with MP2 in a quadruple-zeta one, in PySCF, 5 runs (2 to 14 atoms): 6 to 86 s each on 8 vCPUs (AMD EPYC, Intel Xeon)."]}